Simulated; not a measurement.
{"formula": "MgRh2P2", "space_group": "I4/mmm", "property": "plasma frequency and Fermi velocity", "method": {"name": "r²SCAN", "program": "The DFT code and BoltzTraP2 26.3.1", "known_error": "In our tests on 28 metals, its plasma frequencies missed the measured ones by 13% in the median and were mostly too high, most of all in the magnets Fe and FeSn, at 1.7 and 2.6 times the measured."}, "notes": ["BoltzTraP2 interpolated the bands from 4536 irreducible k-points. The sums over the Fermi surface are at 300 K, without spin–orbit coupling. The plasma frequency is Drude's, unscreened. All electrons are taken to have one mean free path λ, which isn't calculated. Correlations that make electrons heavier are left out."], "structure": {"cell": {"a": 4.006, "c": 9.21}, "sites": [["Mg", "2a", 0, 0, 0], ["Rh", "4d", 0, 0.5, 0.25], ["P", "4e", 0, 0, 0.3842]], "relaxed_in": "r²SCAN", "starting_structure": "a calculated one from the Alexandria database"}, "values": {"plasma_frequency_eV": 2.47, "rms_fermi_velocity_1e5_m_per_s": 3.86, "resistivity_times_mean_free_path_1e-16_ohm_m2": 33.6, "lowest_plasma_frequency_eV": 2.18, "highest_plasma_frequency_eV": 2.97, "resistivity_times_mean_free_path_along_best_axis_1e-16_ohm_m2": 22.3, "resistivity_times_mean_free_path_along_worst_axis_1e-16_ohm_m2": 45.0}, "ground_state": {"method": "r²SCAN", "program": "dft", "energy_above_hull_meV_per_atom": 76, "magnetic_order": "none"}, "notes_on_the_results": {"notes": ["The plasma frequency is 2.18 eV in the ab plane and 2.97 along c, with a root mean square of 2.47. On their own k-mesh, these sums have 0.23 states per eV and atom at the Fermi level.", "The resistivity times λ is 45.0 × 10⁻¹⁶ Ω m² in the ab plane and 22.3 along c, with a harmonic mean of 33.6."]}, "run_times": {"this_property": ["r²SCAN single point with band energies, 6 runs (5 atoms, 600 k-points): from 7 s (bands at 100 k-points) to 17 s (bands at 320 k-points) on 4 vCPUs (AMD EPYC), summing to 77 s.", "r²SCAN single point with band energies, 4 runs (5 atoms, 600 k-points): from 7 s (bands at 625 k-points) to 10 s (bands at 1,635 k-points) on 16 vCPUs (AMD EPYC), summing to 35 s.", "BoltzTraP2, band interpolation and Boltzmann transport, 4 runs (5 atoms, 4 bands): from 5 s (100 irreducible k-points) to 18 s (1,635 irreducible k-points) on 4 vCPUs (AMD EPYC), summing to 35 s.", "BoltzTraP2, band interpolation and Boltzmann transport (5 atoms, 4 bands, 4,536 irreducible k-points): 97 s on 32 vCPUs (Intel Xeon).", "Together these used 69 vCPU-minutes."]}}